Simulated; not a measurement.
{"material": "amorphous Si₇₇Y₁₃Mg₅Ta₅ oxynitride with 17% N", "family": "silicate, aluminate and oxynitride glasses", "design": {"Al": 0, "Mg": 5, "Sr": 0, "La": 0, "Y": 13, "Sc": 0, "Ta": 5, "Ti": 0, "nitrogen": 17}, "nominal_atomic_percent": {"Si": 27.89, "Y": 4.71, "Mg": 1.81, "Ta": 1.81, "O": 52.93, "N": 10.84}, "method": "A learned potential (a NEP fitted to r²SCAN) cooled 16 melts of about 401 atoms from 4062 K at 7 K/ps in LAMMPS. Anions were kept from pairing in the melts, and any percentage of N in the name is of the anions. The densities and neighbours are the potential's, at 300 K, over the 16 that stayed amorphous. The mean coordination counts the anions around a cation, which lie within 2.7 Å of Mg, 2.1 Å of Si, 2.6 Å of Ta and 3 Å of Y, or 0.1 Å more for nitrogen. The neighbours are counted in the same way. The rest are means over small cells, which the potential quenched faster. r²SCAN in the DFT code relaxed the atoms without spin, in a cell whose volume the potential had set, and HSE06 was run on the result. A gap lies between a cell's highest filled and lowest empty levels at Γ, so tail and defect states count. The formation energy is from the elements' crystals and O₂ and N₂ molecules, with no correction. The quench is many orders of magnitude faster than any real melt's, and the glass has no hydrogen or pores, so a deposited film may be denser or lighter. This composition may crystallise, unmix or lose nitrogen when it is really melted.", "check_against_measurements": {"summary": "This method's density was compared with 56 measurements on bulk silicate, aluminate and oxynitride glasses, of which 23 were new after the potential's last refit. It was 4% low on average and 11% low at worst, in the only glass with Ta, and a change between two glasses was off by 3.7% (root mean square). Only one glass had Ti, and every one with nitrogen also had Mg, Sr, Sc, Y or La. The number density is the same quantity over the known mean mass, so it has the same errors. No deposited film was compared, and nor was any gap, formation energy or coordination number.", "properties": {"density": {"bar": "met", "least_change_taken_as_resolved": "8%"}, "number density": {"bar": "met", "least_change_taken_as_resolved": "8%"}}}, "density_g_per_cm3": {"mean": 3.099, "standard_error": 0.014}, "atoms_per_nm3": {"mean": 72.551, "standard_error": 0.282}, "mean_coordination": {"mean": 4.361, "standard_error": 0.007}, "formation_energy_ev_per_atom": {"mean": -2.637, "standard_error": 0.017}, "r2scan_gap_ev": {"mean": 3.266, "standard_error": 0.345}, "hse06_gap_ev": {"mean": 4.267, "standard_error": 0.347}, "each_glass_density_g_per_cm3": [3.146, 3.06, 3.086, 3.017, 3.131, 3.082, 3.135, 3.149, 3.034, 3.053, 3.198, 3.055, 3.037, 3.128, 3.187, 3.08], "neighbours": {"Mg": {"O": {"number": 3.853, "distance_angstrom": 2.083}, "N": {"number": 0.664, "distance_angstrom": 2.128}}, "Si": {"O": {"number": 3.097, "distance_angstrom": 1.636}, "N": {"number": 0.904, "distance_angstrom": 1.722}}, "Ta": {"O": {"number": 3.75, "distance_angstrom": 1.995}, "N": {"number": 1.44, "distance_angstrom": 2.005}}, "Y": {"O": {"number": 5.175, "distance_angstrom": 2.372}, "N": {"number": 0.944, "distance_angstrom": 2.452}}}, "small_cells": {"asked": 6, "relaxed": 6, "with_hse06": 6, "whose_relaxation_ended_early": 0, "with_crystalline_order": 0}, "run_times": ["a learned potential's quench at 7 K/ps in LAMMPS, 4 melts to a run, 4 runs (401 to 403 atoms): 3,247 to 3,753 s each on 4 vCPUs (AMD EPYC, Intel Xeon).", "a learned potential's quench of 6 small cells in LAMMPS (82 atoms): 224 s on 4 vCPUs (AMD EPYC).", "r²SCAN relaxation, 6 runs (78 to 82 atoms): 40 to 161 s each on 16 vCPUs (Intel Xeon).", "r²SCAN single point, 6 runs (78 to 82 atoms): 8 to 17 s each on 16 vCPUs (Intel Xeon).", "HSE06 single point, 6 runs (78 to 82 atoms): 21 to 38 s each on 16 vCPUs (Intel Xeon)."]}